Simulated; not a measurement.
{"formula": "CeNi2Sb2", "space_group": "P4/nmm", "property": "vacancy", "of": {"defect": "Ni vacancy", "site": ["Ni", "2a", 0.75, 0.25, 0], "charge": 0}, "method": {"name": "r²SCAN supercell, relaxed in a fixed cell", "program": "dft", "known_error": "In 25 pure metals the vacancy's energy was 0.3 eV from the measured one on average and up to 1.1 eV off; no alloy or metallic compound was checked, and of magnetic compounds only two oxides, whose O vacancies were 0.3 and 0.9 eV too high."}, "notes": ["It is in an antiferromagnetic supercell of 60 atoms that repeats every 10.0 Å.", "Without a U, a semilocal functional misjudges the 4f shell of Ce. So a vacancy that changes the number of 4f electrons may be 1 eV or more off, and in an oxide one that adds to them is probably too cheap.", "In the compound the chemical potential of Ni is at most its element's, and wherever it is lower, the vacancy costs less by as much.", "An element's sites are numbered in the order in which the structure lists them.", "The values leave out spin–orbit coupling.", "The remaining notes are on the crystal's structure and ground state.", "r²SCAN leaves the 4f electron of trivalent Ce at the Fermi level, which can make an insulator a metal. A partly filled 4f shell has several states in r²SCAN, and a calculation can end in one that is up to 0.1 eV per atom above the lowest.", "r²SCAN can give a metal moments that are too large, or that the real one lacks, and can choose the wrong order."], "caution": "The crystal's structure or ground state is in some doubt; see the notes after the results.", "values": {"formation_energy_with_its_atom_put_in_its_element_eV": 0.28, "the_same_with_no_atom_moved_eV": 0.32, "element_as": "ferromagnetic fcc Ni (space group Fm-3m)", "change_of_net_moment_muB": 0.1}, "structure": {"origin_choice": 2, "cell": {"a": 4.48, "c": 9.905}, "sites": [["Ce", "2c", 0.25, 0.25, 0.2387], ["Ni", "2a", 0.75, 0.25, 0], ["Ni", "2c", 0.25, 0.25, 0.6206], ["Sb", "2b", 0.75, 0.25, 0.5], ["Sb", "2c", 0.25, 0.25, 0.8733]], "relaxed_in": "r²SCAN", "starting_structure": "a calculated one from the Materials Project"}, "ground_state": {"method": "r²SCAN", "program": "dft", "energy_above_hull_meV_per_atom": 0, "magnetic_order": "antiferromagnetic", "kind_of_order_is_decided_in_this_method": false}, "notes_on_the_results": {"notes": ["Of the sites that DFT relaxed, the cheapest is Ni1.", "Relaxing moves the nearest atoms: 4 Sb by 0.01 Å outwards on average.", "A learned potential (PET-OMat) gave DFT its first guesses. It finds the crystal itself ready to distort, which may be its own error, so it didn't look for other minima, and one may be lower. Also relaxed: Ni2 from the undistorted crystal, 0.33 eV higher (its largest move is Ni's 0.21 Å); Ni2 from its first guess, 0.53 eV higher (its largest move is Ni's 0.21 Å). That comparison is only on the relaxation's coarser k-points.", "The remaining notes are on the crystal's structure and ground state.", "The magnetic order is undecided, since the lowest states are too close to rank with confidence.", "In its magnetic order, a distortion strains the crystal by up to 0.5% and shifts atoms by up to 0.02 Å, which is averaged out in the structure that is given."]}, "run_times": {"this_property": ["The learned potential PET-OMat, relaxations of a supercell with a vacancy (59 atoms, 2 defect positions): 45 s on 16 vCPUs (AMD EPYC).", "r²SCAN relaxation in a fixed cell, 4 runs (18 k-points, spin-polarised): from 3.4 min (60 atoms, 5 steps) to 8.7 min (59 atoms, 5 steps) on 16 vCPUs, summing to 26 min.", "r²SCAN single point, 4 runs (spin-polarised): from 23 s (20 atoms, 54 k-points) to 21 min (59 atoms, 18 k-points) on 16 vCPUs, summing to 28 min.", "r²SCAN single point, 2 runs (144 k-points, spin-polarised): 10 min (60 atoms) and 29 min (59 atoms) on 32 vCPUs (AMD EPYC).", "Together these used 36 vCPU-hours.", "Its runs, timed or not, include those on the perfect crystal, but not any shared ones behind its element's energy."]}}